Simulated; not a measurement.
{"formula": "Sb2Te3", "space_group": "R-3m", "property": "the electronic and static permittivities, Born charges and optical vibrations at Γ", "method": {"name": "the dielectric response, starting from the crystal as relaxed in r²SCAN", "program": "our DFT code", "run_in": "r²SCAN", "as_run": ["Our DFT code calculated the response to a field and the vibrations at Γ by perturbation theory in r²SCAN, for the relaxed crystal."], "by_quantity": ["birefringence: r²SCAN, of the electrons alone, at long wavelengths; in size", "refractive index: r²SCAN, of the electrons alone, at long wavelengths"], "in_general": "Perturbation theory gives the electronic permittivity and, except in most magnets, the Born charges. Where it can't take the ground state's functional, another stands in. Harmonic vibrations give the ions' part. Against measurements, r²SCAN's electronic permittivity was typically 5% off (HSE06's 2%), at worst 31% high or 66% low, and the top frequency 3%. Across 120 crystals, r²SCAN's static permittivity was typically 4% off below 20, and 21% above. Our DFT code gives the electrons' response and force constants. A repeat uses VASP. Our own scripts take slopes where runs give only forces or Berry phases, impose symmetry and sum rules, find the modes, and apply Gonze and Lee's formulas.", "caveats": ["In our tests r²SCAN's ε∞ was 7% above measurement in GaAs, but 29% in Cu₂O, whose band edge has d states."]}, "notes": ["Our DFT code calculated the response to a field and the vibrations at Γ by perturbation theory in r²SCAN, for the relaxed crystal."], "caution": "Some of these results are doubtful; see the notes after them.", "structure": {"cell": {"a": 4.305, "c": 31.958}, "sites": [["Sb", "6c", 0, 0, 0.3956], ["Te", "3a", 0, 0, 0], ["Te", "6c", 0, 0, 0.2182]], "relaxed_in": "r²SCAN", "starting_structure": "a measured one from the Crystallography Open Database"}, "values": {"electronic_permittivity": 30.44, "static_permittivity": 144.6, "refractive_index": 5.517, "birefringence": 1.92, "lowest_optical_vibration_at_Γ_in_cm⁻¹": 45, "highest_vibration_at_Γ_without_the_longitudinal_shift_in_cm⁻¹": 172, "highest_vibration_at_Γ_with_the_longitudinal_shift_in_cm⁻¹": 172}, "notes_on_the_results": {"notes": ["Electronic permittivity ε∞, with the ions held: 37.00 in the plane of a and b and 17.33 along c, with a mean of 30.44. Well below the gap and above the vibrations, the mean gives a refractive index of 5.517, and the birefringence is 1.920, with the lower index for a field along c. In r²SCAN, whose gaps are usually too narrow, the least direct gap is only 0.50 eV, so the index and the figures that follow from it may be too large. In our tests r²SCAN's ε∞ was 7% above measurement in GaAs, but 29% in Cu₂O, whose band edge has d states.", "Born charges in e, as means over directions: Sb +6.57 (principal values +2.32, +8.69 and +8.69), Te1 −5.22 (principal values −6.22, −6.22 and −3.23), Te2 −3.96 (principal values −5.58, −5.58 and −0.71).", "Static permittivity, with the ions free and the cell held: 207 in the plane of a and b and 20.1 along c, with a mean of 145. Of the 114 that the ions add to the mean, 113 comes from the vibration at 59 cm⁻¹ (kinetic energy 61% Sb and 39% Te). The polar vibrations' mean frequency, weighted by what each adds and taken over inverse squares, is 59 cm⁻¹.", "Optical vibrations at Γ, without the longitudinal shift, in cm⁻¹: 45 (×2), 59* (×2), 66, 101* (×2), 111 (×2), 112*, 157*, 172. Those marked * are infrared-active. The lowest one's kinetic energy is 58% Sb and 42% Te, and the highest one's 64% Sb and 36% Te. With the field that a long polar wave brings, the polar vibrations reach 163 cm⁻¹ at most, so the highest frequency is still the 172 of one that isn't polar."], "on_the_method": {"caveats": ["In r²SCAN, whose gaps are usually too narrow, the least direct gap is only 0.50 eV, so the index and the figures that follow from it may be too large."]}}, "run_times": {"this_calculation": ["Our DFT code, r²SCAN DFPT Γ-point phonons, permittivity and Born charges with their ground state (5 atoms, 338 k-points, 5,400-point non-uniform k-mesh for the field's response in a reduced basis): 65 min on 16 vCPUs (Intel Xeon)."]}}